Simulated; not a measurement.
{"formula": "Y3BiO3", "space_group": "C2/m", "property": "point defect", "of": {"defect": "C on Bi's site"}, "method": {"name": "r²SCAN supercell at one k-point, searched from several starting structures in PBEsol, relaxed in VASP, given its energies by single points in our DFT code, corrected for its size, and set against HSE06's band edges", "program": "VASP 6.6.1 for the supercells' structures, with our DFT code for their energies, our DFT code for the band edges and the permittivity, and pydefect 0.10.1 for the correction", "known_error": "Twenty-four acceptors' levels were 0.26 eV from measured ones on average, and mostly too deep; formation energies were 0.5 eV off for Schottky and Frenkel pairs, nearly all in halides, and a like calculation of neutral oxygen vacancies was 0.8 eV off. All those tests but the oxygen vacancies' had VASP's energies for the supercells, and not our DFT code's. The cells weren't relaxed again in our DFT code, which would usually change the energies only slightly."}, "notes": ["Charges from +1 to −1 were calculated, in a supercell of 70 atoms whose images lie 11.7 Å apart. There, at one mean-value k-point, away from Γ, VASP relaxed eight defect structures with PBEsol, and then, with r²SCAN, the best at each charge that the defect held. A relaxation stops, often at its first step in the second functional, once it is predicted to gain under 4 meV more in the first or 8 meV in the second, and that gain is counted. One that runs out of steps may have up to 50 meV left. The size correction (after Kumagai and Oba) uses a static permittivity of 21 to 29 by axis."], "caution": "Some of these results are doubtful; see the notes after them.", "structure": {"cell": {"a": 13.114, "b": 3.897, "c": 11.737, "beta": 118.43}, "sites": [["Y", "4i", 0.1221, 0, 0.4403], ["Y", "4i", 0.1291, 0, 0.9038], ["Y", "4i", 0.3459, 0, 0.795], ["Bi", "4i", 0.3815, 0, 0.3197], ["O", "4i", 0.0623, 0, 0.1911], ["O", "4i", 0.3108, 0, 0.5922], ["O", "4i", 0.3374, 0, 0.9857]], "relaxed_in": "r²SCAN", "starting_structure": "a guess, made by putting other elements into another crystal's structure, and relaxing or resizing it with learned potentials"}, "values": {"host_band_gap_eV": 0.71, "stable_charges": [0, -1], "further_charges_may_be_stable": true, "transition_levels": [{"charges": "0/-1", "above_valence_band_eV": null, "below_conduction_band_eV": null}], "formation_energy_with_fermi_level_at_valence_band_top_eV": {"0": null, "-1": 0.38}, "formation_energy_with_fermi_level_in_mid_gap_eV": 0.02, "growth_for_these_energies": {"favours_the_defect": "most", "chemical_potentials_from_elements_at_0_K_eV": {"C": -0.21, "Bi": -1.39}, "in_equilibrium_with": ["the phases into which the crystal would decompose, in its place", "solid YBi from the Materials Project", "solid Y₂O₃ from the Materials Project", "solid Y₄C₇ from the Materials Project", "solid Y₂CO from Alexandria"]}}, "ground_state": {"method": "r²SCAN", "program": "our DFT code", "energy_above_hull_meV_per_atom": 36, "magnetic_order": "none"}, "notes_on_the_results": {"notes": ["Aligned by the mean electrostatic potential, HSE06's valence-band top lies 0.10 eV below r²SCAN's, and its conduction-band bottom 0.16 eV above r²SCAN's, whose gap is 0.45 eV with the supercell's settings. These values leave out spin–orbit coupling, which hardly changes the ground state's gap. Unless it is said below, a deep level stays put while those edges move, so its depth changes by that edge's shift.", "The formation energies and levels are from single points in our DFT code with r²SCAN, at the same k-point, on the structures that VASP relaxed: the perfect cell's and the defect's at a charge of −1. The elements' energies are our DFT code's too, as the chemical potentials are. The structures, the spins, the orbitals that decide which states count and the band masses are VASP's. So are r²SCAN's own gap and band edges above.", "The level (0/−1) isn't settled: at a charge of 0, not every starting structure settled in the search for a distortion that traps its hole. It isn't known whether the defect can turn positive.", "At a charge of −1, it has 5 Y at 2.36 to 2.56 Å and 4 O at 3.14 to 3.21 Å, where Bi had 8 Y at 3.22 to 3.44 Å, 10 O at 3.66 to 3.89 Å and 3 Bi at 3.89 Å (of which 4 Y are now 4.89 to 4.97 Å away, 3 Bi are now 4.18 to 5.67 Å away and 6 O are now 4.14 to 5.15 Å away), and lies 2.0 Å off the site, and 3 O atoms have moved 1.2 Å off their sites.", "These energies put the crystal 36 meV per atom above its competing phases of other formulas, so it is taken as level with them, which narrows the chemical potentials' range or fixes them.", "These further numbers aren't settled. With a calculated band mass of 0.3 free-electron masses, a hydrogen-like model would bind the hole at a charge of 0 by under 0.01 eV.", "These numbers aren't settled, and are only for information. With the Fermi level at the valence-band top, the formation energy came out at 0.37 eV or less at a charge of 0. A bound isn't a run's energy, but that of the next charge with a weakly bound carrier added.", "O₂ is taken as no richer than at 1000 K and 1 bar, and all else is at 0 K. With the Fermi level less than 0.33 eV below the conduction-band bottom its energy is below zero, so it would form until it had pushed the Fermi level back.", "At a charge of −1 it has moved so far that it is really an interstitial beside a vacancy. Only the nearest neighbours are listed, so longer bonds may be left out.", "The remaining notes are on the crystal's structure and ground state.", "In r²SCAN, a gap as narrow as this crystal's is often half the real one, or less."]}, "run_times": {"this_property": ["Our DFT code, r²SCAN single point (14 atoms, 36 k-points): 9 s on 4 vCPUs (AMD EPYC).", "Our DFT code, HSE06 single point with band energies, 2 runs (14 atoms, 81 k-points): 3.1 min (bands at 3 k-points) and 4.1 min (bands at 1 k-point) on 16 vCPUs (AMD EPYC).", "Our DFT code, r²SCAN single point with band energies (14 atoms, 100 k-points, bands at 4 k-points): 19 s on 4 vCPUs (AMD EPYC).", "Our DFT code, r²SCAN DFPT Γ-point phonons, permittivity and Born charges with their ground state (14 atoms, 108 k-points, 192-point k-mesh for the density and further k-points of its own for the field's response): 4.4 min on 16 vCPUs (AMD EPYC).", "pydefect, finite-size charge corrections, 7 runs: 2 to 3 s each on 4 vCPUs, summing to 18 s.", "Our DFT code, r²SCAN single point, 2 runs (70 atoms, 1 k-point): 22 s and 70 s (charged cell) on 4 vCPUs (Intel Xeon).", "Its runs, timed or not, include those on the perfect crystal, and any on an element, but not those behind its hull of competing phases."]}}